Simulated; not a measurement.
{"formula": "SrV2O6", "space_group": "Pnma", "property": "spin–orbit splittings at the band edges", "method": {"name": "r²SCAN with spin–orbit coupling", "program": "dft", "known_error": "In our tests on 11 semiconductors with no atom heavier than tellurium, r²SCAN's split-off energies were typically 5% under the measured ones (in Carrier and Wei, arXiv:cond-mat/0403409), while its gaps are usually too narrow, and its spin splittings have had only one test against measurement (Sakano et al., arXiv:1205.3005)."}, "notes": ["The bands, and so the gap, were made self-consistent with spin–orbit coupling, with no atom moved.", "The crystal has an inversion, which with time reversal keeps every level twofold, so no band's spins are split.", "Coordinates of k are in the reciprocal axes of the conventional cell.", "The remaining notes are on the crystal's structure and ground state.", "In our tests on thirteen oxides of pentavalent V, the gap in r²SCAN was from 13% narrower than the measured one to 30% wider, and more often wider."], "values": {"r²SCAN_gap_without_the_coupling_eV": 3.09, "r²SCAN_gap_with_the_coupling_eV": 3.08, "valence_top_at": "near k = (0.19, 0.29, 0)", "conduction_bottom_at": "near k = (0, 0.43, 0)", "valence_spin_splitting_meV": 0, "valence_spin_splitting_coefficient_α_eV_Å": 0, "conduction_spin_splitting_meV": 0, "conduction_spin_splitting_coefficient_α_eV_Å": 0}, "structure": {"cell": {"a": 9.689, "b": 3.646, "c": 12.715}, "sites": [["Sr", "4c", 0.1338, 0.25, 0.1175], ["V", "4c", 0.0025, 0.25, 0.6324], ["V", "4c", 0.2427, 0.25, 0.4067], ["O", "4c", 0.0336, 0.25, 0.404], ["O", "4c", 0.1711, 0.25, 0.608], ["O", "4c", 0.2817, 0.25, 0.2842], ["O", "4c", 0.3078, 0.25, 0.9307], ["O", "4c", 0.3927, 0.25, 0.4751], ["O", "4c", 0.4744, 0.25, 0.7401]], "relaxed_in": "r²SCAN", "starting_structure": "a measured one from the Crystallography Open Database"}, "ground_state": {"method": "r²SCAN", "program": "dft", "energy_above_hull_meV_per_atom": 0, "magnetic_order": "none"}, "notes_on_the_results": {"notes": ["Without the coupling, neither edge is a threefold level that lies clear of the other bands, so no split-off energy is given."]}, "run_times": {"this_property": ["r²SCAN+SOC single point with band energies (36 atoms, 20 k-points, with a search for the band edges): 37 min on 16 vCPUs (Intel Xeon)."]}}